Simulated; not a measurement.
{"material": "amorphous SiO₂/largely crystalline HfO₂ with an oxide layer of 75% Ta and 25% Ce", "family": "dipole layers between amorphous silica and largely crystalline hafnia", "design": {"dopant": "Ce", "codopant": "Ta", "share": 75}, "added_cations_1e14_per_cm2": {"Ce": 1.81, "Ta": 5.44}, "method": "Learned potentials made this structure. NEP89 quenched the two films, and PET-MAD relaxed them, and then, with every mass set to 25 u, melted the middle of the stack at 5000 K, held it at 3200 K for 4.5 ps, cooled it to 1400 K in 9 ps and then to 100 K, and relaxed it. r²SCAN at 500 eV (PAW, Γ point, dipole correction) then relaxed it for up to 12 steps, towards 0.12 eV/Å. Atoms tagged 0 stayed where the potentials put them, and those tagged 2 moved as one body. The undoped stacks' and crystalline oxides' values were calculated beforehand in the DFT code, with the same PAW files. A threshold shift is the vacuum step of a blank, which is the same stack with a layer of HfO₂, less this stack's.", "check_against_measurements": "This method missed its check: for six elements, differences between mean shifts were 0.32 V off, where 0.25 was allowed and predicting no change gives 0.44. That supports a large change's direction, and not its size. The other quantities are unchecked. No measured shift was compared for Ce.", "limits": "There is no silicon channel, gate metal or fixed charge, and the layer was put at the interface by hand. The potentials have no explicit long-range electrostatics. PET-MAD's energies favour large dipoles more than r²SCAN's do, so it probably exaggerates differences between layers. The slab's free faces can set its gap. The melt's height is fixed by an assumed volume for each oxide, which the added thickness mostly repeats.", "note": "This is one small glass. Its step scatters from glass to glass by 0.6 to 1.2 V, depending on the layer, so only the mean of many is a prediction. A state's shares are as the DFT code divides it among the atoms, and another division would give other shares.", "zero_of_the_shifts": "The blank only adds HfO₂ to HfO₂, which should shift nothing, yet its vacuum step lies 0.26 ± 0.05 V from that of the stack with no layer, for an unknown cause. So the zero of these shifts is unsure by about that much, and those from the blank were mostly more negative than the measured ones.", "threshold_shift_of_all_cells_V": {"mean": -0.377, "standard_error": 0.063, "cells": 125, "mean_from_the_stack_with_no_layer": -0.113}, "r2SCAN": {"vacuum_step_hafnia_less_silica_eV": -0.007, "slab_gap_eV": 0.34, "highest_filled_state_shares": {"O": 0.96, "Si": 0.0, "Hf": 0.04, "Ce": 0.0, "Ta": 0.0}, "lowest_empty_state_shares": {"O": 0.04, "Si": 0.0, "Hf": 0.0, "Ce": 0.95, "Ta": 0.0}, "threshold_shift_V": -1.486, "largest_force_left_eV_per_angstrom": 0.115, "dopants": {"Ce": {"effective_coordination_number": 5.56, "oxygen_bond_angstrom": 2.243, "share_of_its_oxygens_on_Si": 0.1, "share_of_its_oxygens_on_Hf": 0.7}, "Ta": {"effective_coordination_number": 5.04, "oxygen_bond_angstrom": 1.938, "share_of_its_oxygens_on_Si": 0.19, "share_of_its_oxygens_on_Hf": 0.71}}, "Si_O_Si_bridges": 43, "oxygens_on_one_Si": 10, "O_O_bonds": 0}, "HSE06_on_that_structure": {"vacuum_step_hafnia_less_silica_eV": 0.021, "slab_gap_eV": 1.666}, "structure_from_the_learned_potentials": {"cell_angstrom": [10.5, 10.5, 30.0], "elements": "O Si Si O O Si Si O O Si O O Si O O O O O Si O O O O O O O O O Si O O Si O O O Si Si O O O Si O O O Si O O Si O O Si Si Si O Si O O O O Si O O Si Si Si O Si Si O O O O Hf Hf O Hf Hf O O O Hf Hf O O O O O O O O O O Hf O O O Hf Hf Hf O O O O O O Hf O Hf O O O O O O O O O Hf Hf Hf O O O Hf O O O Hf O O Hf Hf Hf O O Hf O O Hf O O Hf O Hf O O Ce O O O O O Ta O O O Ta O O Ta O Ce O Ta O Ta O O Ta O O", "tags": "100010111110100100110000101010101110111100001000010111000110101000100110121112112212122212122221121221112221121211222221211111121211212222111122111111111111111111111111111", "positions_angstrom": [[10.418, 10.267, 10.365], [2.773, 7.508, 6.247], [5.548, 6.995, 7.051], [3.584, 1.217, 7.992], [2.491, 2.96, 9.87], [3.217, 6.475, 8.758], [0.251, 6.318, 10.29], [0.95, 2.985, 11.994], [3.182, 0.622, 10.698], [3.187, 0.112, 12.249], [7.623, 2.584, 9.471], [2.497, 7.604, 7.847], [0.507, 1.708, 12.85], [8.548, 8.969, 6.089], [0.393, 4.509, 6.826], [0.039, 8.781, 12.744], [6.854, 7.806, 7.563], [10.115, 5.268, 9.189], [3.536, 1.741, 9.57], [3.387, 7.086, 10.257], [9.142, 8.653, 8.66], [6.147, 5.694, 6.29], [2.276, 0.732, 5.86], [8.913, 0.657, 7.627], [1.478, 5.338, 10.787], [10.33, 0.14, 5.482], [8.279, 9.122, 11.644], [8.212, 4.478, 7.533], [9.726, 9.827, 11.811], [4.796, 1.503, 5.71], [0.09, 2.069, 14.393], [2.027, 4.667, 6.78], [4.348, 6.644, 12.54], [5.675, 8.607, 11.012], [5.035, 2.177, 9.987], [0.05, 9.358, 9.08], [6.117, 3.29, 9.578], [5.443, 2.982, 13.299], [4.221, 0.628, 13.365], [1.082, 6.516, 13.588], [6.69, 4.342, 6.99], [7.545, 0.778, 5.366], [4.416, 7.71, 6.095], [2.776, 3.269, 6.37], [6.869, 9.754, 11.126], [5.593, 3.934, 8.133], [2.401, 5.958, 5.812], [9.656, 5.201, 7.642], [9.346, 6.672, 7.031], [6.513, 0.379, 12.235], [8.824, 0.057, 6.094], [2.063, 3.88, 11.169], [10.189, 7.173, 13.062], [0.646, 7.824, 9.741], [1.202, 10.078, 6.187], [2.55, 5.073, 8.268], [4.798, 6.534, 8.412], [9.823, 6.506, 11.609], [3.362, 4.166, 12.083], [6.364, 1.635, 6.123], [6.042, 4.391, 10.805], [6.475, 1.238, 7.705], [9.132, 1.588, 15.063], [3.366, 1.736, 6.477], [7.773, 1.135, 8.689], [0.888, 9.844, 7.778], [4.241, 7.855, 11.403], [8.456, 7.984, 7.355], [6.737, 3.186, 5.878], [3.271, 8.998, 12.032], [7.323, 10.484, 9.744], [1.851, 8.677, 5.594], [1.217, 5.147, 19.868], [4.619, 2.234, 24.208], [0.67, 0.635, 19.785], [8.117, 10.338, 20.082], [7.254, 1.955, 17.716], [2.868, 1.086, 24.632], [2.456, 6.82, 16.241], [8.82, 2.298, 16.469], [2.866, 10.152, 23.105], [6.371, 10.15, 23.103], [2.455, 6.018, 18.479], [4.618, 3.487, 22.626], [9.726, 9.547, 20.984], [6.371, 8.777, 24.573], [9.869, 8.776, 24.584], [8.129, 8.739, 22.622], [0.837, 7.188, 20.449], [2.866, 6.338, 24.633], [3.976, 5.232, 15.067], [4.619, 0.762, 22.817], [9.866, 4.896, 23.109], [8.118, 6.015, 22.813], [6.369, 1.085, 24.631], [6.715, 3.575, 18.716], [9.226, 9.335, 16.869], [4.618, 7.485, 24.205], [2.915, 6.683, 14.216], [1.11, 8.739, 22.622], [8.121, 3.489, 22.624], [3.219, 8.648, 14.627], [5.12, 6.087, 19.022], [2.968, 10.104, 20.951], [1.117, 0.766, 22.816], [2.865, 4.898, 23.111], [4.617, 6.012, 22.818], [4.103, 5.827, 17.087], [6.301, 10.394, 20.888], [6.37, 3.527, 24.579], [10.457, 6.103, 18.367], [8.12, 0.766, 22.813], [9.771, 5.024, 20.828], [3.592, 10.449, 16.31], [1.117, 3.487, 22.629], [2.864, 8.778, 24.573], [6.368, 6.337, 24.632], [8.12, 2.232, 24.207], [6.368, 4.899, 23.108], [4.545, 0.634, 20.14], [4.619, 8.737, 22.622], [3.051, 4.797, 20.786], [6.007, 2.206, 15.972], [9.34, 7.11, 19.89], [7.996, 5.769, 19.152], [8.294, 1.921, 19.795], [4.063, 4.01, 18.084], [8.12, 7.485, 24.204], [6.33, 4.714, 21.001], [9.864, 3.524, 24.583], [8.026, 3.907, 20.282], [7.202, 6.613, 14.965], [1.115, 7.486, 24.206], [7.902, 1.876, 14.046], [9.865, 6.333, 24.634], [9.868, 10.147, 23.107], [9.868, 1.082, 24.634], [1.116, 6.013, 22.818], [6.718, 7.01, 18.215], [7.886, 7.839, 16.636], [0.774, 3.416, 18.95], [1.217, 9.249, 20.397], [2.868, 3.527, 24.584], [1.117, 2.232, 24.211], [0.53, 8.476, 16.165], [5.765, 7.822, 14.523], [1.54, 10.419, 15.488], [4.94, 7.96, 17.172], [8.089, 0.033, 18.042], [6.632, 5.384, 13.48], [0.308, 0.365, 17.216], [2.18, 8.781, 18.609], [4.8, 9.057, 15.637], [6.267, 5.774, 16.584], [5.534, 0.895, 18.337], [8.987, 7.005, 14.108], [1.262, 7.437, 17.722], [1.741, 0.6, 12.954], [7.659, 8.311, 19.528], [5.234, 4.648, 12.512], [9.722, 0.844, 12.378], [4.11, 2.066, 16.922], [2.992, 1.352, 18.795], [4.722, 4.344, 19.96], [2.013, 2.006, 16.462], [1.187, 1.675, 18.38], [10.119, 8.541, 18.577], [6.139, 10.32, 15.149], [6.114, 1.276, 13.874], [4.739, 2.528, 20.349], [9.312, 10.466, 15.183]]}, "structure_after_r2SCAN": {"cell_angstrom": [10.5, 10.5, 30.0], "elements": "O Si Si O O Si Si O O Si O O Si O O O O O Si O O O O O O O O O Si O O Si O O O Si Si O O O Si O O O Si O O Si O O Si Si Si O Si O O O O Si O O Si Si Si O Si Si O O O O Hf Hf O Hf Hf O O O Hf Hf O O O O O O O O O O Hf O O O Hf Hf Hf O O O O O O Hf O Hf O O O O O O O O O Hf Hf Hf O O O Hf O O O Hf O O Hf Hf Hf O O Hf O O Hf O O Hf O Hf O O Ce O O O O O Ta O O O Ta O O Ta O Ce O Ta O Ta O O Ta O O", "tags": "100010111110100100110000101010101110111100001000010111000110101000100110121112112212122212122221121221112221121211222221211111121211212222111122111111111111111111111111111", "positions_angstrom": [[10.435, 10.299, 10.332], [2.773, 7.508, 6.247], [5.548, 6.995, 7.051], [3.584, 1.217, 7.992], [2.603, 3.002, 9.863], [3.217, 6.475, 8.758], [0.27, 6.331, 10.251], [0.992, 3.016, 11.893], [3.264, 0.63, 10.679], [3.286, 0.126, 12.223], [7.642, 2.591, 9.463], [2.497, 7.604, 7.847], [0.603, 1.745, 12.769], [8.548, 8.969, 6.089], [0.393, 4.509, 6.826], [0.124, 8.809, 12.662], [6.854, 7.806, 7.563], [10.115, 5.268, 9.189], [3.604, 1.754, 9.56], [3.382, 7.143, 10.227], [9.142, 8.653, 8.66], [6.147, 5.694, 6.29], [2.276, 0.732, 5.86], [8.913, 0.657, 7.627], [1.519, 5.372, 10.718], [10.33, 0.14, 5.482], [8.316, 9.168, 11.664], [8.212, 4.478, 7.533], [9.769, 9.867, 11.79], [4.796, 1.503, 5.71], [0.228, 2.138, 14.306], [2.027, 4.667, 6.78], [4.494, 6.708, 12.426], [5.722, 8.663, 10.923], [5.112, 2.134, 9.956], [0.05, 9.358, 9.08], [6.136, 3.318, 9.606], [5.463, 2.967, 13.294], [4.287, 0.58, 13.4], [1.183, 6.521, 13.39], [6.69, 4.342, 6.99], [7.545, 0.778, 5.366], [4.416, 7.71, 6.095], [2.776, 3.269, 6.37], [6.914, 9.785, 11.106], [5.593, 3.934, 8.133], [2.401, 5.958, 5.812], [9.656, 5.201, 7.642], [9.346, 6.672, 7.031], [6.546, 0.435, 12.17], [8.824, 0.057, 6.094], [2.128, 3.932, 11.136], [10.284, 7.204, 12.96], [0.66, 7.838, 9.711], [1.202, 10.078, 6.187], [2.55, 5.073, 8.268], [4.798, 6.534, 8.412], [9.822, 6.53, 11.546], [3.357, 4.257, 12.118], [6.364, 1.635, 6.123], [5.991, 4.383, 10.836], [6.475, 1.238, 7.705], [9.284, 1.616, 14.942], [3.366, 1.736, 6.477], [7.773, 1.135, 8.689], [0.888, 9.844, 7.778], [4.308, 7.901, 11.317], [8.456, 7.984, 7.355], [6.737, 3.186, 5.878], [3.329, 9.014, 11.987], [7.371, 10.468, 9.715], [1.851, 8.677, 5.594], [1.462, 5.164, 19.685], [4.873, 2.277, 23.962], [0.812, 0.61, 19.579], [8.376, 10.313, 19.887], [7.456, 1.939, 17.596], [3.122, 1.129, 24.386], [2.603, 6.614, 15.997], [9.004, 2.32, 16.354], [3.12, 10.195, 22.858], [6.625, 10.193, 22.856], [2.695, 6.043, 18.285], [4.873, 3.53, 22.38], [9.97, 9.427, 20.719], [6.625, 8.82, 24.326], [10.123, 8.82, 24.338], [8.384, 8.782, 22.375], [1.085, 7.197, 20.195], [3.12, 6.382, 24.387], [4.273, 5.242, 14.66], [4.873, 0.806, 22.571], [10.12, 4.94, 22.862], [8.372, 6.058, 22.567], [6.624, 1.128, 24.385], [6.9, 3.585, 18.546], [9.398, 9.294, 16.661], [4.872, 7.528, 23.958], [3.005, 6.675, 14.01], [1.364, 8.782, 22.375], [8.375, 3.532, 22.378], [3.34, 8.592, 14.53], [5.3, 6.093, 18.792], [3.192, 10.112, 20.715], [1.372, 0.809, 22.569], [3.119, 4.941, 22.865], [4.871, 6.055, 22.572], [4.326, 5.787, 16.872], [6.559, 10.421, 20.67], [6.624, 3.57, 24.333], [10.688, 6.05, 18.177], [8.375, 0.809, 22.566], [10.005, 5.061, 20.617], [3.756, 10.417, 16.181], [1.371, 3.531, 22.382], [3.118, 8.821, 24.326], [6.622, 6.38, 24.385], [8.375, 2.276, 23.96], [6.622, 4.942, 22.862], [4.788, 0.63, 19.996], [4.874, 8.78, 22.375], [3.301, 4.814, 20.561], [6.192, 2.248, 15.845], [9.563, 7.128, 19.73], [8.227, 5.788, 18.943], [8.517, 1.934, 19.577], [4.279, 4.005, 17.847], [8.374, 7.528, 23.958], [6.581, 4.747, 20.766], [10.118, 3.568, 24.336], [8.279, 3.918, 20.073], [7.342, 6.621, 14.799], [1.369, 7.529, 23.959], [8.039, 1.928, 13.942], [10.119, 6.376, 24.387], [10.123, 10.19, 22.86], [10.122, 1.125, 24.387], [1.37, 6.056, 22.571], [6.929, 7.002, 18.053], [8.006, 7.856, 16.462], [0.996, 3.416, 18.783], [1.465, 9.238, 20.162], [3.122, 3.571, 24.338], [1.372, 2.275, 23.964], [0.732, 8.457, 15.919], [5.971, 7.888, 14.3], [1.737, 10.397, 15.361], [5.096, 7.944, 16.95], [8.319, 0.013, 17.86], [6.825, 5.341, 13.363], [0.493, 0.328, 17.03], [2.347, 8.768, 18.328], [4.97, 9.045, 15.448], [6.421, 5.765, 16.401], [5.74, 0.862, 18.167], [9.151, 7.042, 14.065], [1.451, 7.374, 17.494], [1.828, 0.633, 12.88], [7.862, 8.312, 19.342], [5.258, 4.695, 12.632], [9.804, 0.887, 12.336], [4.304, 2.005, 16.813], [3.16, 1.347, 18.652], [4.978, 4.347, 19.754], [2.192, 1.983, 16.314], [1.368, 1.681, 18.205], [10.294, 8.459, 18.305], [6.306, 10.36, 15.099], [6.253, 1.329, 13.842], [4.939, 2.53, 20.105], [9.462, 10.494, 15.022]]}, "run_times": ["melt and quench of 2 cells with the learned potential PET-MAD, 64 runs (171 atoms): 2,213 to 5,624 s each on 4 vCPUs (AMD EPYC, Intel Xeon).", "r²SCAN relaxation, 128 runs (171 atoms): 453 to 12,162 s each on 16 vCPUs (AMD EPYC, Intel Xeon).", "HSE06 single point, 4 runs (171 atoms): 829 to 1,451 s each on 16 vCPUs (Intel Xeon)."]}